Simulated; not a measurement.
{"formula": "MgAg2", "space_group": "I4/mmm", "property": "relaxed structure and formation energy", "method": {"name": "r²SCAN", "program": "dft", "known_error": "On alloys and other crystals with few anions or none in our tests, it missed measured formation enthalpies by 0.05 eV per atom and volumes by 1.5% on average. Its competing phases and elements may have used any of our builds. Put on one zero, their energies agreed within 0.13 meV per atom in nine of ten, but about one magnetic run in fifty ended in another state."}, "notes": ["A learned potential took the relaxation's first steps, and DFT finished it. No distortion of lower symmetry was looked for, except any that an order of spins or orbitals brings, so the crystal may be unstable against one.", "The hull is built from a list of measured and predicted phases of these elements, in the same method. Most of those were relaxed by a learned potential and then loosely by DFT, which in a few left the potential's cell as it was.", "In our tests the cohesive energies of 22 transition metals missed by 0.4 eV per atom on average, and a compound carries its elements' errors in proportion.", "The states at the Fermi level are averaged over about 0.1 eV.", "The formation energy is relative to hcp Mg and fcc Ag."], "structure": {"cell": {"a": 3.368, "c": 9.347}, "sites": [["Mg", "2a", 0, 0, 0], ["Ag", "4e", 0, 0, 0.3349]], "relaxed_in": "r²SCAN", "before_relaxation": {"source": "a calculated one from the Alexandria database", "space_group": "I4/mmm", "cell": {"a": 3.396, "c": 9.476}, "sites": [["Mg", "2a", 0, 0, 0], ["Ag", "4e", 0, 0, 0.3366]]}}, "values": {"formation_energy_eV_per_atom": -0.142, "energy_above_hull_meV_per_atom": 15, "cohesive_energy_eV_per_atom": 2.63, "band_gap_eV": 0.0, "states_at_fermi_level_per_eV_per_atom": 0.29, "unenhanced_sommerfeld_coefficient_mJ_per_K2_per_mol_of_atoms": 0.68, "density_g_per_cm3": 7.52, "volume_Å3_per_atom": 17.68, "magnetic_order": "none", "dimensions_of_bonding": 3, "is_polar": false, "nearest_neighbours_Å": {"Mg–Ag": 2.84}, "neighbours": {"Mg": "10 Ag (8 at 2.84 and 2 at 3.13 Å)", "Ag": "5 Mg (4 at 2.84 and 1 at 3.13 Å) and 5 Ag (4 at 2.86 and 1 at 3.09 Å)"}, "shortest_distances_of_other_pairs_Å": {"Mg–Mg": 3.37}, "lowest_mixture_of_other_formulas": [{"formula": "MgAg3", "space_group": "Cmcm", "share_of_atoms": 0.667, "formation_energy_eV_per_atom": -0.13, "structure_is_by_analogy": true}, {"formula": "MgAg", "space_group": "Pm-3m", "share_of_atoms": 0.333, "formation_energy_eV_per_atom": -0.211, "structure_is_from": "the Materials Project"}], "energy_above_that_mixture_meV_per_atom": 15}, "notes_on_the_results": {"notes": ["Another structure of this formula, one from the Materials Project in space group Cmcm, lies 2 meV per atom below the crystal, which counts as a tie, and has nearly the same volume.", "No lower state came from starting with parallel spins."]}, "run_times": {"relaxation_and_ground_state": ["The learned potential PET-MAD, first guess at the structure, which DFT may not use (3 atoms): 13 s on 4 vCPUs (AMD EPYC).", "r²SCAN single point, 4 runs (3 atoms): from 5 s (200 k-points, spin-polarised) to 8 s (576 k-points, spin-polarised, light settings) on 4 vCPUs (AMD EPYC), summing to 28 s.", "r²SCAN relaxation (3 atoms, 800 k-points, 6 steps): 9 s on 4 vCPUs (AMD EPYC).", "r²SCAN relaxation (3 atoms, 4,000 k-points, 6 steps): 9 s on 16 vCPUs (AMD EPYC).", "r²SCAN single point with band energies (3 atoms, 864 k-points, bands at 348 k-points): 11 s on 4 vCPUs (AMD EPYC).", "Together these used 6.5 vCPU-minutes."]}}